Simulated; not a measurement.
{"series": "Core levels after adsorption of the methylsilanes on bare monoclinic HfO₂(001)", "what_changes": "the number of methyl groups", "about": "These values are gathered from the members' own records, and the series may have further members that aren't given here. A pair of members is compared in the methods that have both. The methods disagree on it if two put it in opposite orders, each by more than any stated margin, and it's otherwise too close to tell if one is within that margin. Signs are counted likewise. A percentage is null where the mean size is within the margin. Agreement between methods doesn't show that they're right.", "quantities": [{"quantity": "Si 2p3/2 binding energy from the clean face's vacuum level, in eV", "methods_and_checks": ["Plane-wave PAW DFT in VASP 6.6.1, as the difference of total energies with and without a core hole, corrected on a surface for the hole's periodic images. Each functional takes the same structure, which r²SCAN+rVV10 in our DFT code relaxed, mostly from a learned potential's proposal. Each element's binding energies are tied to one measured line, so the functionals' agreement on their size shows little, and it's their changes between members that test them. The runs have a frozen core, and on our test molecules r²SCAN's 2p shifts of Al, Si, P and S were on average 6 to 7% larger than all-electron PySCF's, by up to 0.6 eV, and some metals' were off by as large a share or more. A small shift whose initial- and final-state parts nearly cancel can be off by a larger one. A member with unlike atoms of an element gives the sort that its note names. Unless the quantity names an element, that atom can be of another element from one member to the next, as the one that binds comes first. Outside metals each face has its own zero, its vacuum level, so a change of binding energy between faces includes that of their potentials, and spectra wouldn't show it as it stands. Members can differ in their site and coverage, and their own records have the known errors."], "members": [{"member": "SiH4", "note": "2p3/2 of Si in SiH4, bonded to 4 H, and to O and Hf of the surface; its sort is unchecked against measurements", "r²SCAN": 107.28, "HSE06": 107.39, "PBEsol": 107.14}, {"member": "SiHMe3", "note": "2p3/2 of Si in SiHMe3, bonded to H and 3 C, and to Hf of the surface; its sort is unchecked against measurements", "r²SCAN": 106.37, "HSE06": 106.43, "PBEsol": 106.31}, {"member": "SiMe4", "note": "2p3/2 of Si in SiMe4, bonded to 4 C; its sort is unchecked against measurements", "r²SCAN": 105.73, "HSE06": 105.76, "PBEsol": 105.71}], "agreement": {"margin": 0.1, "all methods": {"on_each_member's_sign": {"agree": 3, "disagree": 0}, "on_each_pair's_order": {"agree": 3, "disagree": 0}}, "HSE06 against r²SCAN": {"on_each_member's_sign": {"agree": 3, "disagree": 0}, "on_each_pair's_order": {"agree": 3, "disagree": 0}, "mean_difference": 0.0667, "mean_absolute_difference_as_percent_of_the_mean_size": 0.1, "mean_absolute_difference_in_changes_between_members_as_percent_of_their_mean_size": 5.2}, "PBEsol against r²SCAN": {"on_each_member's_sign": {"agree": 3, "disagree": 0}, "on_each_pair's_order": {"agree": 3, "disagree": 0}, "mean_difference": -0.0733, "mean_absolute_difference_as_percent_of_the_mean_size": 0.1, "mean_absolute_difference_in_changes_between_members_as_percent_of_their_mean_size": 7.7}}}, {"quantity": "shift of the named atom's line from the free molecule's, in eV", "methods_and_checks": ["Plane-wave PAW DFT in VASP 6.6.1, as the difference of total energies with and without a core hole, corrected on a surface for the hole's periodic images. Each functional takes the same structure, which r²SCAN+rVV10 in our DFT code relaxed, mostly from a learned potential's proposal. Each element's binding energies are tied to one measured line, so the functionals' agreement on their size shows little, and it's their changes between members that test them. The runs have a frozen core, and on our test molecules r²SCAN's 2p shifts of Al, Si, P and S were on average 6 to 7% larger than all-electron PySCF's, by up to 0.6 eV, and some metals' were off by as large a share or more. A small shift whose initial- and final-state parts nearly cancel can be off by a larger one. A member with unlike atoms of an element gives the sort that its note names. Unless the quantity names an element, that atom can be of another element from one member to the next, as the one that binds comes first. Outside metals each face has its own zero, its vacuum level, so a change of binding energy between faces includes that of their potentials, and spectra wouldn't show it as it stands. Members can differ in their site and coverage, and their own records have the known errors."], "members": [{"member": "SiH4", "note": "2p3/2 of Si in SiH4, bonded to 4 H, and to O and Hf of the surface; counted from free SiH4's Si bonded to 4 H; its sort is unchecked against measurements", "r²SCAN": 0.18, "HSE06": 0.29, "PBEsol": 0.04}, {"member": "SiHMe3", "note": "2p3/2 of Si in SiHMe3, bonded to H and 3 C, and to Hf of the surface; counted from free SiHMe3's Si bonded to H and 3 C; its sort is unchecked against measurements", "r²SCAN": 0.4, "HSE06": 0.44, "PBEsol": 0.31}, {"member": "SiMe4", "note": "2p3/2 of Si in SiMe4, bonded to 4 C; counted from free SiMe4's Si bonded to 4 C; its sort is unchecked against measurements", "r²SCAN": 0.03, "HSE06": 0.04, "PBEsol": -0.02}], "agreement": {"margin": 0.1, "all methods": {"on_each_member's_sign": {"agree": 1, "disagree": 0, "too_close_to_tell": 2}, "on_each_pair's_order": {"agree": 2, "disagree": 0, "too_close_to_tell": 1}}, "HSE06 against r²SCAN": {"on_each_member's_sign": {"agree": 2, "disagree": 0, "too_close_to_tell": 1}, "on_each_pair's_order": {"agree": 3, "disagree": 0}, "mean_difference": 0.0533, "mean_absolute_difference_as_percent_of_the_mean_size": 26.2, "mean_absolute_difference_in_changes_between_members_as_percent_of_their_mean_size": 27.0}, "PBEsol against r²SCAN": {"on_each_member's_sign": {"agree": 1, "disagree": 0, "too_close_to_tell": 2}, "on_each_pair's_order": {"agree": 2, "disagree": 0, "too_close_to_tell": 1}, "mean_difference": -0.0933, "mean_absolute_difference_as_percent_of_the_mean_size": 45.9, "mean_absolute_difference_in_changes_between_members_as_percent_of_their_mean_size": 24.3}}}, {"quantity": "shift from the substrate's own line, of a surface atom that the species has changed, in eV", "methods_and_checks": ["Plane-wave PAW DFT in VASP 6.6.1, as the difference of total energies with and without a core hole, corrected on a surface for the hole's periodic images. Each functional takes the same structure, which r²SCAN+rVV10 in our DFT code relaxed, mostly from a learned potential's proposal. Each element's binding energies are tied to one measured line, so the functionals' agreement on their size shows little, and it's their changes between members that test them. The runs have a frozen core, and on our test molecules r²SCAN's 2p shifts of Al, Si, P and S were on average 6 to 7% larger than all-electron PySCF's, by up to 0.6 eV, and some metals' were off by as large a share or more. A small shift whose initial- and final-state parts nearly cancel can be off by a larger one. A member with unlike atoms of an element gives the sort that its note names. Unless the quantity names an element, that atom can be of another element from one member to the next, as the one that binds comes first. Outside metals each face has its own zero, its vacuum level, so a change of binding energy between faces includes that of their potentials, and spectra wouldn't show it as it stands. Members can differ in their site and coverage, and their own records have the known errors."], "members": [{"member": "SiH4", "note": "4f7/2 of surface Hf bonded to 4 O and 2 H, and to Si of the species; its sort is unchecked against measurements", "r²SCAN": -0.09, "HSE06": -0.1, "PBEsol": -0.08}, {"member": "SiHMe3", "note": "4f7/2 of surface Hf bonded to 5 O and H, and to Si of the species; its sort is unchecked against measurements", "r²SCAN": 0.0, "HSE06": 0.02, "PBEsol": 0.0}, {"member": "SiMe4", "note": "4f7/2 of surface Hf bonded to 5 O, and to C of the species; its sort is unchecked against measurements", "r²SCAN": 0.12, "HSE06": 0.14, "PBEsol": 0.1}], "agreement": {"margin": 0.1, "all methods": {"on_each_member's_sign": {"agree": 0, "disagree": 0, "too_close_to_tell": 3}, "on_each_pair's_order": {"agree": 1, "disagree": 0, "too_close_to_tell": 2}}, "HSE06 against r²SCAN": {"on_each_member's_sign": {"agree": 1, "disagree": 0, "too_close_to_tell": 2}, "on_each_pair's_order": {"agree": 2, "disagree": 0, "too_close_to_tell": 1}, "mean_difference": 0.01, "mean_absolute_difference_as_percent_of_the_mean_size": null, "mean_absolute_difference_in_changes_between_members_as_percent_of_their_mean_size": 14.3}, "PBEsol against r²SCAN": {"on_each_member's_sign": {"agree": 0, "disagree": 0, "too_close_to_tell": 3}, "on_each_pair's_order": {"agree": 1, "disagree": 0, "too_close_to_tell": 2}, "mean_difference": -0.00333, "mean_absolute_difference_as_percent_of_the_mean_size": null, "mean_absolute_difference_in_changes_between_members_as_percent_of_their_mean_size": 14.3}}}, {"quantity": "C 1s binding energy from the clean face's vacuum level, in eV", "methods_and_checks": ["Plane-wave PAW DFT in VASP 6.6.1, as the difference of total energies with and without a core hole, corrected on a surface for the hole's periodic images. Each functional takes the same structure, which r²SCAN+rVV10 in our DFT code relaxed, mostly from a learned potential's proposal. Each element's binding energies are tied to one measured line, so the functionals' agreement on their size shows little, and it's their changes between members that test them. The runs have a frozen core, and on our test molecules r²SCAN's 2p shifts of Al, Si, P and S were on average 6 to 7% larger than all-electron PySCF's, by up to 0.6 eV, and some metals' were off by as large a share or more. A small shift whose initial- and final-state parts nearly cancel can be off by a larger one. A member with unlike atoms of an element gives the sort that its note names. Unless the quantity names an element, that atom can be of another element from one member to the next, as the one that binds comes first. Outside metals each face has its own zero, its vacuum level, so a change of binding energy between faces includes that of their potentials, and spectra wouldn't show it as it stands. Members can differ in their site and coverage, and their own records have the known errors."], "members": [{"member": "SiHMe3", "note": "1s of C in SiHMe3, bonded to 3 H and Si; its sort is unchecked against measurements", "r²SCAN": 289.92, "HSE06": 289.96, "PBEsol": 289.92}, {"member": "SiMe4", "note": "1s of C in SiMe4, bonded to 3 H and Si, and to Hf of the surface; its sort is unchecked against measurements", "r²SCAN": 289.59, "HSE06": 289.63, "PBEsol": 289.59}], "agreement": {"margin": 0.1, "all methods": {"on_each_member's_sign": {"agree": 2, "disagree": 0}, "on_each_pair's_order": {"agree": 1, "disagree": 0}}, "HSE06 against r²SCAN": {"on_each_member's_sign": {"agree": 2, "disagree": 0}, "on_each_pair's_order": {"agree": 1, "disagree": 0}, "mean_difference": 0.04, "mean_absolute_difference_as_percent_of_the_mean_size": 0.0, "mean_absolute_difference_in_changes_between_members_as_percent_of_their_mean_size": 0.0}, "PBEsol against r²SCAN": {"on_each_member's_sign": {"agree": 2, "disagree": 0}, "on_each_pair's_order": {"agree": 1, "disagree": 0}, "mean_difference": 0.0, "mean_absolute_difference_as_percent_of_the_mean_size": 0.0, "mean_absolute_difference_in_changes_between_members_as_percent_of_their_mean_size": 0.0}}}]}